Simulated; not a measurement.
{"formula": "Mg3Ir4Sn", "space_group": "Pmmm", "property": "electric field gradients and quadrupole couplings", "method": {"name": "r²SCAN", "program": "dft", "known_error": "These runs use's own PAW data, which differ from the ground state's."}, "notes": ["The gradients are for atoms at rest. Vzz is the tensor's principal value of largest size. A coupling is the size of eQVzz/h, for the isotope's tabulated quadrupole moment Q (Stone, IAEA, INDC(NDS)-0833, 2021). A site's number counts its element's sites in the structure's order.", "Spin–orbit coupling is left out, which can move the gradients at and beside Ir and Sn. In our tests it moved some heavy elements' by next to nothing, and Bi's in Bi₂Se₃ by over half."], "caution": "Some of these results are doubtful; see the notes after them.", "values": {"sites": {"Mg1": {"Vzz_1e21_V_per_m2": 0.07, "asymmetry": 0.73, "isotope": "25Mg", "quadrupole_coupling_size_MHz": 0.319, "highest_NQR_line_MHz": 0.088}, "Mg2": {"Vzz_1e21_V_per_m2": -0.39, "asymmetry": 0.43, "isotope": "25Mg", "quadrupole_coupling_size_MHz": 1.86, "highest_NQR_line_MHz": 0.541}, "Ir1": {"Vzz_1e21_V_per_m2": -1.54, "asymmetry": 0.39, "Vzz_axis": "along c", "isotope": "191Ir", "quadrupole_coupling_size_MHz": 30.4, "highest_NQR_line_MHz": 15.6}, "Ir2": {"Vzz_1e21_V_per_m2": 8.05, "asymmetry": 0.85, "Vzz_axis": "along a", "isotope": "191Ir", "quadrupole_coupling_size_MHz": 159, "highest_NQR_line_MHz": 88.6}, "Ir3": {"Vzz_1e21_V_per_m2": -3.72, "asymmetry": 0.08, "Vzz_axis": "along b", "isotope": "191Ir", "quadrupole_coupling_size_MHz": 73.5, "highest_NQR_line_MHz": 36.8}, "Sn": {"Vzz_1e21_V_per_m2": 5.8, "asymmetry": 0.42}}}, "structure": {"cell": {"a": 3.139, "b": 4.413, "c": 8.806}, "sites": [["Mg", "1a", 0, 0, 0], ["Mg", "2r", 0, 0.5, 0.2424], ["Ir", "1f", 0.5, 0.5, 0], ["Ir", "1h", 0.5, 0.5, 0.5], ["Ir", "2s", 0.5, 0, 0.251], ["Sn", "1c", 0, 0, 0.5]], "relaxed_in": "r²SCAN", "starting_structure": "a calculated one from the Alexandria database"}, "ground_state": {"method": "r²SCAN", "program": "dft", "energy_above_hull_meV_per_atom": 49, "magnetic_order": "none"}, "notes_on_the_results": {"notes": ["At Ir1, a coarser mesh of k-points changes the gradient by 8%.", "At Ir3, a coarser mesh of k-points changes the gradient by 5%.", "By Löwdin's projections in the DFT code, Ir1's d orbitals hold 8.58 electrons, and dxy + dx²−y² − (dxz + dyz)/2 − dz² is +0.01, with z along the axis of Vzz; Ir2's d orbitals hold 8.40 electrons, and dxy + dx²−y² − (dxz + dyz)/2 − dz² is +0.06, with z along the axis of Vzz; Ir3's d orbitals hold 8.47 electrons, and dxy + dx²−y² − (dxz + dyz)/2 − dz² is −0.11, with z along the axis of Vzz. These counts move charge from anions to cations, so they compare only between sites with like neighbours, and to about 0.03 electron. A positive imbalance makes Vzz more positive, but uneven p orbitals, which aren't counted, often outweigh it.", "The gradient at Ir1, Ir2 and Ir3 is less sure than the known error says.", "At Mg1, Mg2 and Sn, a coarser mesh of k-points may change the gradient by up to a quarter, or by 0.04 × 10²¹ V/m² where it is small.", "Where the asymmetry is near 1, Vzz's sign and axis say little."]}, "run_times": {"this_property": ["r²SCAN single point with electric field gradients (8 atoms, 3,276 k-points): 2.4 min on 4 vCPUs (Intel Xeon).", "r²SCAN single point with electric field gradients on a coarser k-mesh as a check (8 atoms, 1,400 k-points): 3.2 min on 4 vCPUs (Intel Xeon).", "r²SCAN single point (8 atoms, 704 k-points): 39 s on 4 vCPUs (AMD EPYC).", "Together these used 25 vCPU-minutes."]}}